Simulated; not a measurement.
{"formula": "Hf2TaGe6", "space_group": "C222", "property": "plasma frequency and Fermi velocity", "method": {"name": "r²SCAN", "program": "The DFT code and BoltzTraP2 26.3.1", "known_error": "In our tests on 28 metals, its plasma frequencies missed the measured ones by 13% in the median and were mostly too high, most of all in the magnets Fe and FeSn, at 1.7 and 2.6 times the measured."}, "notes": ["BoltzTraP2 interpolated the bands from 240 irreducible k-points. The sums over the Fermi surface are at 300 K, without spin–orbit coupling. The plasma frequency is Drude's, unscreened. All electrons are taken to have one mean free path λ, which isn't calculated. Correlations that make electrons heavier are left out."], "structure": {"cell": {"a": 5.039, "b": 8.766, "c": 6.92}, "sites": [["Hf", "4k", 0.25, 0.25, 0.6662], ["Ta", "2a", 0, 0, 0], ["Ge", "4g", 0, 0.334, 0], ["Ge", "8l", 0.244, 0.4193, 0.3295]], "relaxed_in": "r²SCAN", "starting_structure": "a calculated one from the Alexandria database"}, "values": {"plasma_frequency_eV": 4.66, "rms_fermi_velocity_1e5_m_per_s": 7.37, "resistivity_times_mean_free_path_1e-16_ohm_m2": 17.6, "lowest_plasma_frequency_eV": 4.4, "highest_plasma_frequency_eV": 4.8, "resistivity_times_mean_free_path_along_best_axis_1e-16_ohm_m2": 16.2, "resistivity_times_mean_free_path_along_worst_axis_1e-16_ohm_m2": 20.3}, "ground_state": {"method": "r²SCAN", "program": "dft", "energy_above_hull_meV_per_atom": 56, "magnetic_order": "none"}, "notes_on_the_results": {"notes": ["The plasma frequency is 4.80 eV along b, 4.77 along a and 4.40 along c, with a root mean square of 4.66. On their own k-mesh, these sums have 0.26 states per eV and atom at the Fermi level.", "The resistivity times λ is 16.2 × 10⁻¹⁶ Ω m² along a, 16.8 along b and 20.3 along c, with a harmonic mean of 17.6."]}, "run_times": {"this_property": ["r²SCAN single point with band energies (9 atoms, 320 k-points, bands at 90 k-points): 32 s on 4 vCPUs (AMD EPYC).", "r²SCAN single point with band energies, 2 runs (9 atoms, 320 k-points): 21 s (bands at 240 k-points) and 26 s (bands at 320 k-points) on 16 vCPUs (AMD EPYC).", "BoltzTraP2, band interpolation and Boltzmann transport, 2 runs (9 atoms, 4 bands): 8 s (90 irreducible k-points) and 8 s (240 irreducible k-points) on 4 vCPUs (AMD EPYC).", "Together these used 16 vCPU-minutes."]}}